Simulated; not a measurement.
{"material": "Fm-3m Ir(111) on P4/mmm MnAl(101)", "family": "joints between two conductors", "design": {"substrate": "MnAl", "film": "Ir", "fit": 1}, "method": "One abrupt interface between two stoichiometric slabs in vacuum, at 0 K, with the film strained to the substrate. Indices are on the axes of each space group's standard setting. Each crystal was relaxed beforehand in r²SCAN+rVV10 in VASP. The learned potential PET-MAD ranked its faces and endings, and with D3 chose the arrangement, and but for magnetic metals and some other magnets set the film's thinning and inner displacements and each slab's far face, which DFT holds as they are. r²SCAN+rVV10 in our DFT code (PAW, 480 eV, dipole correction) relaxed up to 6 Å on each side of the interface, and the same atoms of each slab alone, for up to three pairs of endings. The values are those of the pair with the highest work of separation less the cost of its two cuts, which is the potential's less what the bare slabs gain in DFT.", "check_against_measurements": {"summary": "The works were compared with published values for 30 pairs. The 6 pairs of solid elements, whose values rest on estimated surface energies, were 0.27 J/m² off (root mean square), but the 24 of a metal on a carbide, nitride or boride, mostly measured as liquid drops and then raised by 28% (the median by which the solid metals' calculated surface energies exceed their liquids' measured surface tensions), were 1.3 J/m² too high on average, and their differences hardly beat predicting none (1.15 against 1.26 J/m²). The work functions of 41 faces, nearly all of elements, were 0.31 eV off, and 0.11 eV too low on average. Works between other compounds, and the distance, are unchecked. About a fifth of the library was added after this comparison: most of its magnets, ordered alloys and semimetals, every crystal of over 24 atoms, and those with Pr, Nd or a noble gas.", "properties": {"work of separation": {"bar": "missed, with an error in a change of 1.18 J/m², against a bar of 0.45 and 1.44 for predicting no change", "least_change_taken_as_resolved": "1.45 J/m²"}, "contact potential": {"bar": "missed, with an error in a change of 0.41 eV, against a bar of 0.30 and 0.82 for predicting no change", "least_change_taken_as_resolved": "0.45 eV"}}}, "warnings": ["r²SCAN often makes a magnetic metal's moments too large, as it may MnAl's.", "Nothing tests how far the two crystals would react in time, or whether this interface could be grown. Other faces, endings or oxygen contents can give very different values."], "substrate": {"formula": "MnAl", "space_group": "P4/mmm", "lattice_lengths_A": [2.79, 2.79, 3.52], "face": "(101)", "cells_in_the_ending": 1, "outer_planes_before_relaxing": "Mn₂Al₂, Mn₂Al₂ at 2.2 Å", "on_the_relaxed_bare_face": "each element's outermost atom lies at a depth of 0.0 Å for Al and 0.1 Å for Mn", "bare_work_function_eV": 4.73}, "film": {"formula": "Ir", "space_group": "Fm-3m", "lattice_lengths_A": [3.833, 3.833, 3.833], "face": "(111)", "cells_in_the_ending": 1, "outer_planes_before_relaxing": "Ir, Ir at 2.2 Å", "note": "The lattice lengths are the unstrained crystal's, and the bare levels the strained film's.", "bare_work_function_eV": 5.64}, "fit": "4 cells of Ir(111) on 1 of MnAl(101), with [10-1] along [010], in 25.1 Å² and 48 atoms; the film is strained by +3.0% and −4.3% in the plane and +0.4% along its normal", "values": {"work_of_separation_J_per_m2": 5.19, "shortest_distance_across_A": 2.59, "contact_potential_eV": 0.91}, "standard_errors": {}, "definitions": {"work_of_separation_J_per_m2": "The energy to part the interface into two relaxed slabs, with the film still strained.", "shortest_distance_across_A": "The shortest distance between an atom of the substrate and one of the film.", "contact_potential_eV": "The film's work function less the substrate's, on the bare faces that join."}, "search": ["the learned potential PET-MAD, with D3's dispersion, relaxed 32 placings, and has a work of separation of 6.23 J/m² for this one", "MnAl ends, before relaxing and in one cell of its face, in Mn₂Al₂, Mn₂Al₂ at 2.2 Å", "MnAl's (101) is (111) on the fcc-like axes that are often used for it", "the potential has no spin, and was given Cr in place of Mn", "in the search, magnetic MnAl kept its bulk's structure throughout"], "other_endings": [], "bonding": "shortest distance across 2.59 Å (Ir–Al, the film's atom first); contacts within 1.17 times their covalent radii and 0.7 Å of both atoms' shortest: Ir–Al 23.9 per nm² at 2.59 Å, Ir–Mn 23.9 per nm² at 2.64–2.66 Å", "magnetism": ["bulk MnAl is antiferromagnetic, with 3.1 µB on Mn, which came lowest from 6 collinear starts in VASP's r²SCAN before it was relaxed, by 30 meV for each magnetic atom; longer and non-collinear orders weren't tried, and the real crystal's may differ", "in our DFT code's spheres, which differ from VASP's, its magnetic atoms nearest the interface have 3.4 µB on Mn, against 3.7 µB on Mn at the bare face; inside the slab they have 3.1 µB on Mn", "MnAl's cells are counted as magnetic ones, and its slab's moments needn't cancel", "with spins started as in the bulk, the joined cell has 0.0 µB, and its parts 0.0"], "moments_of_the_structures_atoms_bohr_magnetons": [3.64, 0.02, -3.64, -0.02, 3.14, -0.01, -3.14, 0.01, 3.14, 0.0, -3.14, -0.0, 3.12, 0.0, -3.12, -0.0, 3.06, 0.0, -3.06, -0.0, 3.35, -0.03, -3.35, 0.03, 0.04, 0.02, -0.01, -0.01, 0.03, -0.01, -0.0, -0.01, -0.01, -0.01, 0.0, 0.04, -0.04, -0.02, 0.01, 0.01, -0.03, 0.01, 0.0, 0.01, 0.01, 0.01, -0.0, -0.04], "structure": {"cell_A": [[2.79, 0.0, 0.0], [0.0, 8.984, 0.0], [0.0, 0.0, 38.4]], "symbols": "Mn Al Mn Al Mn Al Mn Al Mn Al Mn Al Mn Al Mn Al Mn Al Mn Al Mn Al Mn Al Ir Ir Ir Ir Ir Ir Ir Ir Ir Ir Ir Ir Ir Ir Ir Ir Ir Ir Ir Ir Ir Ir Ir Ir", "substrate_atoms": 24, "positions_from_the_learned_potential_A": [[0.0, 0.32, 7.17], [1.4, 7.06, 7.17], [0.0, 4.81, 7.17], [1.4, 2.56, 7.17], [0.0, 2.05, 9.36], [1.4, 8.79, 9.36], [0.0, 6.54, 9.36], [1.4, 4.3, 9.36], [0.0, 3.78, 11.55], [1.4, 1.54, 11.55], [0.0, 8.28, 11.55], [1.4, 6.03, 11.55], [0.0, 5.52, 13.73], [1.4, 3.27, 13.73], [0.0, 1.03, 13.73], [1.4, 7.76, 13.73], [0.0, 7.25, 15.92], [1.4, 5.0, 15.92], [0.0, 2.76, 15.92], [1.4, 0.51, 15.92], [0.0, 0.0, 18.11], [1.4, 6.74, 18.11], [0.0, 4.49, 18.11], [1.4, 2.25, 18.11], [0.0, 1.64, 31.23], [1.4, 2.35, 29.06], [1.4, 0.82, 26.86], [0.0, 1.54, 24.62], [1.4, 2.26, 22.4], [1.4, 0.75, 20.14], [1.4, 3.88, 31.23], [0.0, 4.59, 29.06], [0.0, 3.06, 26.86], [1.4, 3.78, 24.63], [0.0, 4.51, 22.44], [0.0, 3.01, 20.17], [0.0, 6.13, 31.23], [1.4, 6.84, 29.06], [1.4, 5.31, 26.86], [0.0, 6.03, 24.62], [1.4, 6.75, 22.4], [1.4, 5.24, 20.14], [1.4, 8.37, 31.23], [0.0, 0.1, 29.06], [0.0, 7.55, 26.86], [1.4, 8.27, 24.63], [0.0, 0.01, 22.44], [0.0, 7.51, 20.17]], "relaxed_positions_A": [[0.0, 0.32, 7.17], [1.4, 7.06, 7.17], [0.0, 4.81, 7.17], [1.4, 2.56, 7.17], [0.0, 2.05, 9.36], [1.4, 8.79, 9.36], [0.0, 6.54, 9.36], [1.4, 4.3, 9.36], [0.0, 3.78, 11.55], [1.4, 1.54, 11.55], [0.0, 8.28, 11.55], [1.4, 6.03, 11.55], [0.0, 5.5, 13.74], [1.4, 3.25, 13.74], [0.0, 1.01, 13.74], [1.4, 7.74, 13.74], [0.0, 7.2, 15.94], [1.4, 4.97, 15.9], [0.0, 2.71, 15.94], [1.4, 0.47, 15.9], [0.0, -0.05, 18.07], [1.4, 6.7, 18.16], [0.0, 4.44, 18.07], [1.4, 2.21, 18.16], [0.0, 1.55, 31.27], [1.4, 2.26, 29.1], [1.4, 0.73, 26.9], [0.0, 1.45, 24.67], [1.4, 2.16, 22.47], [1.4, 0.65, 20.22], [1.4, 3.8, 31.27], [0.0, 4.51, 29.1], [0.0, 2.98, 26.9], [1.4, 3.69, 24.67], [0.0, 4.41, 22.46], [0.0, 2.91, 20.22], [0.0, 6.04, 31.27], [1.4, 6.75, 29.1], [1.4, 5.22, 26.9], [0.0, 5.94, 24.67], [1.4, 6.65, 22.47], [1.4, 5.14, 20.22], [1.4, 8.29, 31.27], [0.0, 0.01, 29.1], [0.0, 7.47, 26.9], [1.4, 8.19, 24.67], [0.0, -0.08, 22.46], [0.0, 7.4, 20.22]], "largest_force_eV_per_A": 0.069}, "notes_on_the_results": {"warnings": ["The MnAl that is made as a ferromagnet has extra Mn (Fang et al., Sci. Rep. 8, 2525), which this crystal lacks."]}, "run_times": ["structure search with the learned potential PET-MAD and D3 (48 atoms): 117 s on 16 vCPUs (AMD EPYC).", "r²SCAN+rVV10 relaxation of a slab in our DFT code, 3 runs (24 to 48 atoms): 21 to 234 s each on 16 vCPUs (AMD EPYC).", "r²SCAN+rVV10 single point of a slab in our DFT code, 3 runs (24 to 48 atoms): 23 to 219 s each on 16 vCPUs (AMD EPYC)."]}